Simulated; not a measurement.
{"formula": "MgS", "space_group": "F-43m", "property": "relaxed structure and ground state", "method": {"name": "HSEsol", "program": "dft", "in_general": "The crystal is relaxed with density functional theory in a plane-wave PAW code, using HSEsol, a hybrid of PBEsol with a quarter of exact exchange at short range, with spin. DFT starts from a learned potential's guess (PET-MAD or PET-OMat) where that lies near the starting structure, and from the starting structure too where the guess goes far. A few collinear magnetic orders are tried wherever a moment survives, and the relaxation keeps the starting symmetry unless such an order lowers it. All this is at 0 K, for perfectly ordered crystals, without zero-point energy, spin–orbit coupling, a Hubbard U or long-range dispersion forces. Here r²SCAN relaxes each crystal first and searches its magnetic orders. HSEsol then relaxes it again on a coarser k-mesh, and its energy is corrected to the usual mesh by the change that r²SCAN shows between the two. In HSE06, where we tested it, that leaves an error of about 2 meV per atom in an insulator, and up to 20 in a metal. Where both functionals give a crystal no moments and a gap of over 0.15 eV, and r²SCAN shows that the coarser mesh displaces its structure, that is corrected in the same way.", "caveats": ["HSEsol keeps HSE06's screening length, which HSE06's authors chose partly by its agreement with 13 solids' measured band gaps, and this crystal may have been among them."]}, "structure": {"cell": {"a": 5.634}, "sites": [["Mg", "4a", 0, 0, 0], ["S", "4c", 0.25, 0.25, 0.25]], "relaxed_in": "HSEsol", "starting_structure": "a calculated one from the Open Quantum Materials Database", "before_relaxation": {"space_group": "F-43m", "cell": {"a": 5.68}, "sites": [["Mg", "4a", 0, 0, 0], ["S", "4c", 0.25, 0.25, 0.25]]}}, "values": {"volume_Å3_per_atom": 22.36, "density_g_per_cm3": 2.09, "formation_energy_eV_per_atom": -1.568, "band_gap_eV": 4.45, "least_direct_gap_eV": 4.45, "magnetic_order": "none"}, "notes_on_the_results": {"notes": ["Relaxed MgS: space group F-43m, 2 atoms in the primitive cell, 22.36 Å³ per atom, 2.09 g/cm³", "Neighbours: Mg has 4 S at 2.44 Å [MgS₄ tetrahedron]. S has 4 Mg at 2.44 Å. The shortest Mg–Mg distance is 3.98 Å.", "Formation energy: −1.568 eV per atom, from hcp Mg (space group P6_3/mmc) and orthorhombic S₈ (space group Fddd).", "Magnetism: no moments.", "r²SCAN had relaxed the crystal to 22.70 Å³ per atom.", "Band gap (HSEsol): 4.45 eV, direct, at Γ. On this structure r²SCAN's gap is 4.22 eV, and direct."]}, "run_times": {"this_calculation": ["r²SCAN single point, 4 runs (2 atoms): from 3 s (6×6×6 k-mesh, spin-polarised) to 5 s (9×9×9 k-mesh) on 4 vCPUs, summing to 14 s.", "r²SCAN relaxation (2 atoms, 6×6×6 k-mesh, 2 steps): 4 s on 4 vCPUs (Intel Xeon Platinum 8488C).", "HSEsol relaxation (2 atoms, 4×4×4 k-mesh, 4 steps): 5 s on 16 vCPUs (Intel Xeon).", "r²SCAN single point with band energies, 2 runs (2 atoms, 6×6×6 k-mesh): 3 s (bands at 68 k-points) and 3 s (bands at 9 k-points) on 4 vCPUs (AMD EPYC).", "HSEsol single point with band energies (2 atoms, 5×5×5 k-mesh, bands at 2 k-points): 3 s on 16 vCPUs (Intel Xeon).", "Together these used 3.7 vCPU-minutes."]}}